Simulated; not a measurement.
{"formula": "Sr2CdTeO6", "space_group": "P2_1/c", "property": "band gap", "method": {"name": "HSE06, without phonons or spin–orbit coupling, but for the values that name the coupling", "program": "dft", "known_error": "In our tests on 31 oxides and halides of Zn, Cd, Ga, In, Ge, Sn or Sb, HSE06's gap was nearly always narrower than the measured one, by 0.55 eV on average."}, "notes": ["The change that spin–orbit coupling makes to the gap is from HSE06 made self-consistent with it.", "Coordinates of k are in the reciprocal axes of the conventional cell."], "structure": {"cell": {"a": 5.77, "b": 5.847, "c": 10.006, "beta": 125.3}, "sites": [["Sr", "4e", 0.2409, 0.0397, 0.7494], ["Cd", "2a", 0, 0, 0], ["Te", "2d", 0.5, 0, 0.5], ["O", "4e", 0.1927, 0.1903, 0.4613], ["O", "4e", 0.2685, 0.7318, 0.4544], ["O", "4e", 0.351, 0.0253, 0.2711]], "relaxed_in": "r²SCAN", "starting_structure": "a calculated one from the Open Quantum Materials Database"}, "values": {"band_gap_eV": 3.53, "gap_type": "indirect", "valence_top_at": "zone-boundary point k = (0.5, 0.5, −0.5)", "conduction_bottom_at": "Γ", "least_direct_gap_eV": 3.58, "least_direct_gap_at": "Γ", "band_gap_with_spin_orbit_eV": 3.53, "least_direct_gap_with_spin_orbit_eV": 3.58}, "measured": ["Measured: band gap 3.8 eV (powder, diffuse reflectance)."], "ground_state": {"method": "r²SCAN", "program": "dft", "energy_above_hull_meV_per_atom": 0, "band_gap_eV": 2.56, "band_gap_with_spin_orbit_eV": 2.55, "magnetic_order": "none"}, "run_times": {"this_property": ["HSE06 single point with band energies, 2 runs (20 atoms): 18 s (18 k-points, bands at 1 k-point) and 31 s (36 k-points, bands at 6 k-points) on 16 vCPUs (AMD EPYC).", "HSE06+SOC single point with band energies (20 atoms, 18 k-points, bands at 1 k-point): 87 s on 32 vCPUs (AMD EPYC).", "Together these used 59 vCPU-minutes."]}}